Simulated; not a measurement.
{"formula": "C23H32O6", "space_group": "P1", "property": "Bader charges", "method": {"name": "r²SCAN+rVV10, with Bader's analysis of the density", "program": "our DFT code", "known_error": "In our tests on over 100 crystals, our DFT code's and VASP's mean charges of an element differed by 0.01 e in the median, and by about 0.3 e at most, in perchlorates, where our DFT code's match a calculation with all the electrons."}, "notes": ["Sites are numbered by element in the order of the structure's list, and are given only where an element's atoms differ by 0.05 e or more.", "A Bader charge is not an oxidation state: in a salt it's usually smaller, and in an alloy it also counts how the atoms share the space.", "Our own script averages the atoms' charges, and gives any maximum of the density on a bond between two like atoms of a non-metal or metalloid to those atoms.", "The remaining notes are on the crystal's structure and ground state.", "In a crystal of molecules, the gap in r²SCAN+rVV10 was typically 35 to 45% narrower than by G₀W₀ in our tests."], "structure": {"cell": {"a": 7.258, "b": 7.553, "c": 10.06, "alpha": 100.6, "beta": 95.13, "gamma": 115.29}, "sites": [["C", "1a", 0, 0, 0], ["C", "1a", 0.0021, 0.8722, 0.7427], ["C", "1a", 0.0106, 0.413, 0.5366], ["C", "1a", 0.044, 0.0517, 0.8614], ["C", "1a", 0.0709, 0.3093, 0.6106], ["C", "1a", 0.0823, 0.8424, 0.184], ["C", "1a", 0.1275, 0.8993, 0.048], ["C", "1a", 0.1924, 0.5785, 0.5148], ["C", "1a", 0.3029, 0.4102, 0.642], ["C", "1a", 0.4363, 0.5527, 0.2249], ["C", "1a", 0.4901, 0.6594, 0.1097], ["C", "1a", 0.5722, 0.4542, 0.2504], ["C", "1a", 0.6405, 0.9675, 0.9437], ["C", "1a", 0.6784, 0.0109, 0.805], ["C", "1a", 0.7192, 0.8147, 0.1347], ["C", "1a", 0.7625, 1.0024, 0.2483], ["C", "1a", 0.7688, 0.8696, 0.9955], ["C", "1a", 0.7821, 0.5529, 0.2262], ["C", "1a", 0.8561, 0.725, 0.182], ["C", "1a", 0.9096, 0.1454, 0.8043], ["C", "1a", 0.9313, 0.1225, 0.6484], ["C", "1a", 0.9748, 0.3618, 0.8831], ["C", "1a", 0.9949, 0.9497, 0.6127], ["H", "1a", 0.0507, 0.1455, 0.0744], ["H", "1a", 0.0919, 0.7622, 0.9693], ["H", "1a", 0.1382, 0.458, 0.8861], ["H", "1a", 0.1465, 0.0053, 0.5832], ["H", "1a", 0.1235, 0.8235, 0.7533], ["H", "1a", 0.1421, 0.9827, 0.2656], ["H", "1a", 0.1642, 0.7592, 0.2132], ["H", "1a", 0.2926, 1.0008, 0.0606], ["H", "1a", 0.3427, 0.1383, 0.8484], ["H", "1a", 0.274, 0.4389, 0.2038], ["H", "1a", 0.3665, 0.4696, 0.7523], ["H", "1a", 0.3691, 0.3115, 0.5993], ["H", "1a", 0.3921, 0.7335, 0.0958], ["H", "1a", 0.3866, 0.9509, 0.463], ["H", "1a", 0.4583, 0.6593, 0.3222], ["H", "1a", 0.4547, 0.5446, 0.0143], ["H", "1a", 0.4948, 0.1578, 0.4204], ["H", "1a", 0.4746, 0.8691, 0.9321], ["H", "1a", 0.5448, 0.1094, 0.6736], ["H", "1a", 0.6269, 0.8673, 0.7288], ["H", "1a", 0.6564, 0.0649, 0.2247], ["H", "1a", 0.6749, 0.1087, 0.0176], ["H", "1a", 0.7416, 0.9638, 0.3471], ["H", "1a", 0.7216, 0.7238, 0.9217], ["H", "1a", 0.7787, 0.0769, 0.5881], ["H", "1a", 0.8552, 0.7424, 0.7408], ["H", "1a", 0.9209, 0.1214, 0.2624], ["H", "1a", 0.8868, 0.83, 0.5247], ["H", "1a", 0.8821, 0.4228, 0.8348], ["H", "1a", 0.854, 0.3802, 0.4945], ["H", "1a", 0.8871, 0.4942, 0.2583], ["H", "1a", 0.9514, 0.3702, 0.9895], ["O", "1a", 0.2044, 0.7044, 0.4512], ["O", "1a", 0.2558, 0.2003, 0.8802], ["O", "1a", 0.3651, 0.5761, 0.5767], ["O", "1a", 0.4861, 0.0935, 0.4966], ["O", "1a", 0.5498, 0.1016, 0.7697], ["O", "1a", 0.5108, 0.3034, 0.2978]], "relaxed_in": "r²SCAN+rVV10", "starting_structure": "a measured one from the Crystallography Open Database"}, "values": {"mean_charges_e": {"C": 0.17, "H": 0.1, "O": -1.21}, "charges_of_unlike_sites_e": {"C1": 0.03, "C2": 0.0, "C3": -0.04, "C4": 0.52, "C5": -0.04, "C6": 0.01, "C7": 0.01, "C8": 1.55, "C9": 0.4, "C10": -0.02, "C11": 0.01, "C12": 0.96, "C13": 0.01, "C14": 0.51, "C15": 0.06, "C16": -0.04, "C17": 0.03, "C18": -0.05, "C19": -0.06, "C20": 0.04, "C21": 0.03, "C22": -0.02, "C23": 0.01, "H1": -0.01, "H2": 0.0, "H3": 0.01, "H4": 0.03, "H5": 0.01, "H6": 0.04, "H7": 0.03, "H8": 0.02, "H9": 0.62, "H10": 0.03, "H11": 0.09, "H12": 0.12, "H13": 0.0, "H14": 0.64, "H15": 0.06, "H16": 0.03, "H17": 0.64, "H18": 0.0, "H19": 0.63, "H20": 0.02, "H21": 0.04, "H22": 0.01, "H23": 0.02, "H24": -0.02, "H25": 0.04, "H26": 0.0, "H27": 0.0, "H28": 0.02, "H29": 0.02, "H30": 0.11, "H31": 0.06, "H32": 0.0, "O1": -1.26, "O2": -1.18, "O3": -1.12, "O4": -1.28, "O5": -1.19, "O6": -1.23}, "mean_basin_volumes_Å3": {"C": 8.0, "H": 5.8, "O": 16.7}}, "ground_state": {"method": "r²SCAN+rVV10", "program": "our DFT code", "energy_above_hull_meV_per_atom": 134, "magnetic_order": "none"}, "notes_on_the_results": {"notes": ["The basins leave out 2% of the cell, where the density is under 0.001 electrons per bohr³.", "The remaining notes are on the crystal's structure and ground state.", "Its volume ends 7% smaller than in the measured structure from which it began. The calculation leaves out thermal and zero-point expansion."]}, "run_times": {"this_property": ["Our DFT code, r²SCAN+rVV10 single point with Bader charges (61 atoms, 100 k-points): 51 s on 16 vCPUs (AMD EPYC)."]}}